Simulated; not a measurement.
{"formula": "C22H4F8O2", "space_group": "P-1", "property": "effective masses", "method": {"name": "r²SCAN+rVV10 without spin–orbit coupling or phonons, as the bare bands' conductivity masses, averaged over each edge's carriers at 300 K", "program": "The DFT code and BoltzTraP2 26.3.1"}, "notes": ["A carrier's mass is the harmonic mean over directions.", "The distance to the next band is the least at one k-point, among the states within 0.1 eV of the edge.", "A density-of-states mass gives the effective density of states at 300 K, and can lie under the conductivity mass where a band isn't parabolic.", "Values are capped at 50 mₑ. A heavier mass is only rough, and the interpolation's noise can make it far too light.", "Coordinates of k are in the reciprocal axes of the conventional cell."], "caution": "Some of these results are doubtful; see the notes after them.", "values": {"electron_mass_mₑ": 3.4, "electron_masses_by_direction_mₑ": {"at 12° from the normal to the ac plane": 1.9, "at 12° from a": 2.9, "normal to the ab plane": "over 50"}, "electron_density_of_states_mass_mₑ": 3.4, "effective_density_of_conduction_states_at_300_K_per_cm3": 1.6e+20, "conduction_bottom_at": "zone-boundary point k = (0.5, −0.5, 0)", "distance_to_the_next_conduction_band_eV": 0.5, "hole_mass_mₑ": 9.8, "hole_masses_by_direction_mₑ": {"at 4° from a": 4.3, "at 5° from the normal to the ac plane": 18, "normal to the ab plane": "over 50"}, "hole_density_of_states_mass_mₑ": 7.9, "effective_density_of_valence_states_at_300_K_per_cm3": 5.6e+20, "valence_top_at": "zone-boundary point k = (0, 0, 0.5)", "distance_to_the_next_valence_band_eV": 0.06}, "structure": {"cell": {"a": 4.833, "b": 5.411, "c": 14.442, "alpha": 91.93, "beta": 92.01, "gamma": 101.18}, "sites": [["C", "2i", 0.0557, 0.0769, 0.2888], ["C", "2i", 0.0696, 0.1483, 0.8902], ["C", "2i", 0.1208, 0.7692, 0.1677], ["C", "2i", 0.1197, 0.1846, 0.379], ["C", "2i", 0.1362, 0.8416, 0.7728], ["C", "2i", 0.1861, 0.8743, 0.2581], ["C", "2i", 0.1982, 0.9496, 0.8601], ["C", "2i", 0.3064, 0.0949, 0.4373], ["C", "2i", 0.3657, 0.2097, 0.5321], ["C", "2i", 0.3735, 0.7853, 0.3191], ["C", "2i", 0.4337, 0.8922, 0.4072], ["H", "2i", 0.0209, 0.3369, 0.4034], ["H", "2i", 0.4738, 0.632, 0.2975], ["O", "2i", 0.2524, 0.3802, 0.5599], ["F", "2i", 0.1352, 0.2513, 0.9747], ["F", "2i", 0.2457, 0.5837, 0.1373], ["F", "2i", 0.2643, 0.6549, 0.7465], ["F", "2i", 0.379, 0.8684, 0.9173]], "relaxed_in": "r²SCAN+rVV10", "starting_structure": "a measured one from the Crystallography Open Database"}, "ground_state": {"method": "r²SCAN+rVV10", "program": "dft", "energy_above_hull_meV_per_atom": 296, "magnetic_order": "none"}, "notes_on_the_results": {"notes": ["Electrons, whose edge lies at the zone-boundary point k = (0.5, −0.5, 0): 1.89 mₑ at 12° from the normal to the ac plane, 2.88 at 12° from a and 270 normal to the ab plane, with a harmonic mean of 3.41. Their density-of-states mass, with all bands and valleys, is 3.44 mₑ. At the edge's own wavevector, the next band lies 0.83 eV higher. Among the states within 0.1 eV of the edge, that vertical distance falls to about 0.50 eV.", "Holes, whose edge lies at the zone-boundary point k = (0, 0, 0.5): 4.32 mₑ at 4° from a, 17.9 at 5° from the normal to the ac plane and 51 normal to the ab plane, with a harmonic mean of 9.77. Their density-of-states mass, with all bands and valleys, is 7.95 mₑ. At the edge's own wavevector, the next band lies 0.10 eV lower. Among the states within 0.1 eV of the edge, that vertical distance falls to about 0.06 eV.", "HSE06 puts the valence top at zone-boundary point k = (0, 0.5, 0), so the holes' masses may differ from these.", "The remaining notes are on the crystal's structure and ground state.", "Its volume ends 7% smaller than in the measured structure from which it began. The calculation leaves out thermal and zero-point expansion.", "In our tests on crystals of molecules, so narrow a gap in r²SCAN+rVV10 was typically 25 to 40% narrower than HSE06's, which may itself be too narrow."], "on_the_method": {"known_error": "We have no test on crystals of molecules or on bands as narrow as its electrons' and holes', whose masses depend strongly on the functional, and whose real carriers often hop as small polarons."}}, "run_times": {"this_property": ["r²SCAN+rVV10 single point with band energies, 5 runs (36 atoms, 30 k-points): from 6 s (bands at 1 k-point) to 27 s (bands at 320 k-points) on 16 vCPUs (AMD EPYC), summing to 89 s.", "BoltzTraP2, band interpolation and Boltzmann transport (36 atoms, 5 bands, 335 irreducible k-points): 2 s on 4 vCPUs (AMD EPYC).", "Together these used 24 vCPU-minutes."]}}